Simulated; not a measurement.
{"formula": "VCo3Pt12", "space_group": "P4/mmm", "property": "plasma frequency and Fermi velocity", "method": {"name": "r²SCAN", "program": "The DFT code and BoltzTraP2 26.3.1", "known_error": "In our tests on 28 metals, its plasma frequencies missed the measured ones by 13% in the median and were mostly too high, most of all in the magnets Fe and FeSn, at 1.7 and 2.6 times the measured."}, "notes": ["BoltzTraP2 interpolated the bands from 1467 irreducible k-points. The sums over the Fermi surface are at 300 K, without spin–orbit coupling. The plasma frequency is Drude's, unscreened. All electrons are taken to have one mean free path λ, which isn't calculated. Correlations that make electrons heavier are left out.", "These are the figures of the magnetic order that is given, and can change much with that order.", "The remaining notes are on the crystal's structure and ground state.", "r²SCAN puts the magnetic metals Cr, Fe and Co too low in energy beside many of their compounds, so one that has been made can seem unstable, most of all where that element is among its competing phases.", "r²SCAN can give a metal moments that are too large, or that the real one lacks, and can choose the wrong order."], "caution": "The crystal's structure or ground state is in some doubt; see the notes after the results.", "structure": {"cell": {"a": 3.876, "c": 15.507}, "sites": [["V", "1a", 0, 0, 0], ["Co", "1b", 0, 0, 0.5], ["Co", "2g", 0, 0, 0.2525], ["Pt", "1c", 0.5, 0.5, 0], ["Pt", "1d", 0.5, 0.5, 0.5], ["Pt", "2h", 0.5, 0.5, 0.2501], ["Pt", "4i", 0, 0.5, 0.1244], ["Pt", "4i", 0, 0.5, 0.3752]], "relaxed_in": "r²SCAN", "starting_structure": "a calculated one from the Alexandria database"}, "values": {"plasma_frequency_eV": 4.34, "rms_fermi_velocity_1e5_m_per_s": 3.39, "resistivity_times_mean_free_path_1e-16_ohm_m2": 9.89, "lowest_plasma_frequency_eV": 3.59, "highest_plasma_frequency_eV": 4.67, "resistivity_times_mean_free_path_along_best_axis_1e-16_ohm_m2": 8.71, "resistivity_times_mean_free_path_along_worst_axis_1e-16_ohm_m2": 13.6, "spin_polarisation_of_current_percent": -8}, "ground_state": {"method": "r²SCAN", "program": "dft", "energy_above_hull_meV_per_atom": 4, "magnetic_order": "ferromagnetic", "kind_of_order_is_decided_in_this_method": false}, "notes_on_the_results": {"notes": ["The plasma frequency is 4.67 eV in the ab plane and 3.59 along c, with a root mean square of 4.34.", "The resistivity times λ is 8.71 × 10⁻¹⁶ Ω m² in the ab plane and 13.6 along c, with a harmonic mean of 9.89.", "The mean plasma frequency is 2.94 eV for the majority spin and 3.20 eV for the minority spin, which add in squares. In these sums the two spins have 0.49 and 0.43 states per eV and atom, with root-mean-square velocities of 3.14 and 3.66 × 10⁵ m/s. With one relaxation time, the current's spin polarisation is 8%, in favour of the minority spin.", "The remaining notes are on the crystal's structure and ground state.", "The magnetic order is undecided, since the lowest states are too close to rank with confidence."]}, "run_times": {"this_property": ["r²SCAN single point with band energies, 20 runs (16 atoms, 864 k-points, spin-polarised): from 53 s (bands at 160 k-points) to 3.1 min (bands at 244 k-points) on 16 vCPUs, summing to 31 min.", "BoltzTraP2, band interpolation and Boltzmann transport, 5 runs (16 atoms): from 4 s (33 bands, 44 irreducible k-points) to 26 s (33 bands, 1,467 irreducible k-points) on 4 vCPUs (Intel Xeon), summing to 52 s.", "Together these used 8.4 vCPU-hours."]}}